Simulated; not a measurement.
{"formula": "FeCo2Ni", "space_group": "Cmme", "property": "relaxed structure and formation energy", "method": {"name": "r²SCAN", "program": "dft", "known_error": "On magnetic metals in our tests, it missed measured formation enthalpies by 0.08 eV per atom and volumes by 2% on average. Its competing phases and elements may have used any of our builds. Put on one zero, their energies agreed within 0.13 meV per atom in nine of ten, but about one magnetic run in fifty ended in another state."}, "notes": ["A learned potential took the relaxation's first steps, and DFT finished it. No distortion of lower symmetry was looked for, except any that an order of spins or orbitals brings, so the crystal may be unstable against one.", "The hull is built from a list of measured and predicted phases of these elements, in the same method. Most of those were relaxed by a learned potential and then loosely by DFT, which in a few left the potential's cell as it was.", "In our tests the cohesive energies of 22 transition metals missed by 0.4 eV per atom on average, and a compound carries its elements' errors in proportion.", "The states at the Fermi level are averaged over about 0.1 eV.", "A label such as Co1 counts that element's sites, in the structure's order.", "The formation energy is relative to ferromagnetic bcc Fe, ferromagnetic fcc Co (lower in r²SCAN than its usual form) and ferromagnetic fcc Ni.", "r²SCAN puts the magnetic metals Cr, Fe and Co too low in energy beside many of their compounds, so one that has been made can seem unstable, most of all where that element is among its competing phases. In our tests, the formation energies of CoSb, Co₂P, Zr₂Co, HfCo₂, FeGe, FeSi and Cr₃Si lay about 0.1 to 0.2 eV per atom above measured ones, but those of Pt's alloys with Cr or Fe (CrPt₃, FePt, FePt₃ and Fe₃Pt) lay about as far below.", "r²SCAN can give a metal moments that are too large, or that the real one lacks, and can choose the wrong order."], "values": {"formation_energy_eV_per_atom": -0.038, "energy_above_hull_meV_per_atom": 84, "cohesive_energy_eV_per_atom": 4.73, "band_gap_eV": 0.0, "states_at_fermi_level_per_eV_per_atom": 0.54, "unenhanced_sommerfeld_coefficient_mJ_per_K2_per_mol_of_atoms": 1.28, "density_g_per_cm3": 8.78, "volume_Å3_per_atom": 10.99, "magnetic_order": "ferromagnetic", "kind_of_order_is_decided_in_this_method": true, "net_moment_μB_per_formula_unit": 7.19, "dimensions_of_bonding": 3, "is_polar": false, "nearest_neighbours_Å": {"Co–Co": 2.47, "Fe–Ni": 2.47}, "neighbours": {"Fe": "4 Ni at 2.47 Å and 8 Co (2 at 2.50, 4 at 2.51 and 2 at 2.52 Å) [cuboctahedron]", "Co1": "6 Co (4 at 2.47 and 2 at 2.50 Å), 4 Fe at 2.51 Å and 2 Ni at 2.52 Å [cuboctahedron]", "Co2": "4 Co at 2.47 Å, 4 Fe (2 at 2.50 and 2 at 2.52 Å) and 4 Ni at 2.51 Å [cuboctahedron]", "Ni": "4 Fe at 2.47 Å, 2 Ni at 2.50 Å and 6 Co (4 at 2.51 and 2 at 2.52 Å) [cuboctahedron]"}, "shortest_distances_of_other_pairs_Å": {"Fe–Fe": 3.49}, "lowest_mixture_of_other_formulas": [{"formula": "FeCo", "space_group": "Pm-3m", "share_of_atoms": 0.4, "formation_energy_eV_per_atom": -0.219, "structure_is_from": "the Materials Project"}, {"formula": "Co3Ni", "space_group": "P6_3/mmc", "share_of_atoms": 0.4, "formation_energy_eV_per_atom": -0.021, "structure_is_from": "the Materials Project"}, {"formula": "FeNi3", "space_group": "Pm-3m", "share_of_atoms": 0.2, "formation_energy_eV_per_atom": -0.13, "structure_is_from": "the Materials Project"}], "energy_above_that_mixture_meV_per_atom": 84}, "structure": {"cell": {"a": 4.99, "b": 6.993, "c": 5.039}, "sites": [["Fe", "4g", 0, 0.25, 0.2581], ["Co", "4a", 0.25, 0, 0], ["Co", "4g", 0, 0.25, 0.7584], ["Ni", "4b", 0.25, 0, 0.5]], "relaxed_in": "r²SCAN", "before_relaxation": {"source": "a calculated one from the Alexandria database", "space_group": "Cmme", "cell": {"a": 4.997, "b": 7.097, "c": 5.015}, "sites": [["Fe", "4g", 0, 0.25, 0.2561], ["Co", "4a", 0.25, 0, 0], ["Co", "4g", 0, 0.25, 0.7593], ["Ni", "4b", 0.25, 0, 0.5]]}}, "notes_on_the_results": {"notes": ["Another structure of this formula, one from Alexandria in space group P4/mmm, lies 18 meV per atom below the crystal. That structure has a formation energy of −0.056 eV per atom and 11.0 Å³ per atom, and is listed with 4 atoms in its primitive cell. On its own mesh of k-points, that structure's gap is zero in r²SCAN."]}, "run_times": {"relaxation_and_ground_state": ["The learned potential PET-OMat, first guess at the structure, which DFT may not use (8 atoms): 9 s on 4 vCPUs (AMD EPYC).", "r²SCAN single point, 9 runs (8 atoms): from 8 s (480 k-points, light settings) to 35 s (480 k-points, spin-polarised, light settings) on 4 vCPUs (Intel Xeon), summing to 3.5 min.", "r²SCAN single point, 32 runs (spin-polarised): from 8 s to 68 s (both of those: 16 atoms, 240 k-points, light settings) on 16 vCPUs, summing to 19 min.", "r²SCAN relaxation, 6 runs (spin-polarised): from 14 s (8 atoms, 432 k-points, 6 steps) to 1.8 min (8 atoms, 432 k-points, 7 steps) on 16 vCPUs, summing to 4.5 min.", "r²SCAN single point (16 atoms, 256 k-points, spin-polarised, light settings): 3.1 min on 16 vCPUs (Intel Xeon).", "r²SCAN single point with band energies (8 atoms, 1,024 k-points, bands at 414 k-points, spin-polarised): 38 s on 16 vCPUs (Intel Xeon).", "Together these used 7.5 vCPU-hours."]}}